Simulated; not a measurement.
{"film": "amorphous In–Ga oxide (In:Ga = 1:2)", "defect": "one H in an oxygen vacancy", "series": "Single H atoms in oxygen vacancies in amorphous In–Ga oxide (In:Ga = 1:2), from site to site", "method": "Plane-wave PAW DFT in our DFT code, at the one k-point (¼, ¼, ¼) and at the film's own fixed lattice. r²SCAN found the structures, with the middle of a smooth cutoff at 330 eV in the searches and then at 540 eV. HSE06, DD-PBE0 and HISS are single points at those structures, at 510 eV. DD-PBE0 has 1/ε∞ = 0.284 of exact exchange, by the film's calculated ε∞, and HISS is a double range-separated hybrid. An even number of electrons was relaxed without spin, and then tested for a lower magnetic state in r²SCAN, but in the hybrids only at saddles with a narrow gap. \"HSE06, relaxed\" is no single point, but has each structure converged again in HSE06. At each charge DFT relaxed starting structures about the site, and for a full shell that stayed there a learned potential proposed more. The lowest form at the site was taken, which needn't be the lowest in the cell. Where hops were searched, it then settled, step by step, into any lower minimum that it reaches with its electrons kept, either over less than 0.2 eV or, if that minimum is no hop away, by a way no higher than its lowest hop. Values are for the settled form unless they say otherwise. Only forms with the H on metal were searched, and a hydroxyl beside trapped electrons may lie lower. Further electrons count as the defect's if a metal within 4.2 Å of the H has a good share of them, so their trap may be a new bond beside it. Some starts at −1 moved metals or an O by 1 to 3 Å to make room for one, and how fast such a form arises is unknown. The learned potential followed up only the first round of those starts, and only where that gave a new or lower form. A formation energy has the Fermi level at the conduction edge, counts O from ½O₂ and H from ½H₂ at rest, and has Kumagai and Oba's correction for a charge's images. A level (q/q′) is the Fermi level at which those charges tie. Levels are counted from the same method's conduction edge in the perfect cell, with its atoms at rest, so a negative one is in the gap and a positive one in the band. That edge is at Γ, from a 2×2×2 mesh. Electrons that spread over more than a quarter of the atoms are the band's, and give no value. Atoms' shares and charges, lengths and harmonic wavenumbers are r²SCAN's. A free energy adds the ideal gas and three modes for each atom that comes or goes, and no other change in the film's vibrations or edges. To see whether the glass itself had relaxed, each full shell's form was undone, with any missing O put back in the best of up to 25 holes. A form one hop away wasn't, and may include such a gain. It's the end of one of the lowest few hops, and others may end lower. In, Ga and Zn count as bonded to O within 2.65, 2.35 and 2.5 Å, and to H within 2.45, 2.2 and 2.25. A bond to O is broken or made if it passes that by 0.15 Å on both sides. Coordinates are in Å from the O, the vacant site, the H or the middle of two H.", "film's_making": "The film is modelled by 8 cubic, periodic and stoichiometric cells of 180 atoms, with no surface and no hydrogen of their own. A learned potential cooled each from a melt, at 10 K/ps from 1,900 to 700 K, at no pressure. r²SCAN relaxed the cells to zero pressure, though a cube keeps a shear stress of about 1 GPa, and aged them: it put a vacancy (neutral, and +2) or a proton at each O, or a hydride beside each metal atom, relaxed, undid that and relaxed again, and kept any form that was over 0.04 eV lower with no O–O or metal–metal bond. A wider search can still find lower ones. A sputtered or ALD film isn't made so, and its structure may differ.", "known_errors": "At 34 sites r²SCAN's search was repeated with twice the effort and another seed. Of their 60 forms, 49 kept their energy within 0.05 eV. Seven came out lower, by up to 0.4 eV (about 30% of r²SCAN's gap), and four higher, by up to 0.75. Forms in five compositions were relaxed again in cells eight times as large, in r²SCAN at the lower cutoff and with no new search. Some bare vacancies then gave their electrons to the band, and fell by 0.4 to 1.5 eV (30% of r²SCAN's gap or more), so the small cell can hold forms that a film wouldn't. They were all three neutral ones whose filled level lay within 0.3 eV of the conduction edge, three of 13 from there to 0.7, and seven of nine at +1 within 0.6, but none of 13 deeper forms. With electrons kept at the defect, 39 levels moved by 0.05 eV (root mean square; 4% of that gap), and 81 formation energies by 0.06, but 20 others, in which more than five atoms move over 0.5 Å, by 0.18 (15%). At the same structures, 16 r²SCAN levels differed in VASP by 0.04 eV, and 40 formation energies by 0.07 (root mean squares; 3 and 5% of the gap). From each method's conduction edge, 29 levels lay on average 0.57 eV higher in r²SCAN than in the RPA with G₀W₀'s edge, and 0.40 higher in HSE06 (19 and 14% of G₀W₀'s gap). DD-PBE0's and HISS's differed from the RPA's by 2 and 5% of it (root mean squares), though their gaps are 17% wider. Those tests were made before starts that rearrange the film were added at −1. With about twice the starts, that form's energy then stayed within 0.05 eV at 11 of 16 sites, fell at two, by up to 0.7 eV (about half of r²SCAN's gap), and rose at three, by up to 0.5. In cells eight times as large, 20 forms with two electrons trapped beside one H were relaxed again too. Five of the nine whose filled level lay over r²SCAN's conduction edge or within 0.3 eV of it gave them to the band, but none of 11 deeper ones. With their electrons kept, their levels moved by 0.05 eV (root mean square; 3% of r²SCAN's gap). ", "lab_check": "We found no measured thermodynamic level or formation energy of this defect in an amorphous film, so those and their trends with composition are unchecked. In crystalline ZnO, r²SCAN makes H on an O site a shallow donor, as is observed. Five of hydrogen's harmonic wavenumbers in crystalline ZnO and In₂O₃ were 5.3% from measured ones in r²SCAN (root mean square, with the stretches' anharmonicity taken out), which just misses our bar of 5%. This defect's two were 8% low and 5% high. HSE06's gap of amorphous InGaZnO₄ is 21% under measured ones, and DD-PBE0's and HISS's are 8 to 9% over.", "cell": {"atoms": "In24 Ga48 O108", "side_Å": 13.11, "film's_density_g/cm³": 5.82}, "site": "cell 7, site 89 (Ga3), an O that was chosen at random, apart from its cell's others", "that_O_in_the_perfect_film": {"its_metals_(and_how_many_O_each_has)": "Ga at 1.82 Å (4 O), Ga at 1.85 Å (5 O), Ga at 1.95 Å (5 O)", "Bader_charge_e": -1.33, "electron's_potential_energy_over_the_mean_at_O_eV": 0.04, "atoms_within_3.5_Å_xyz": "O 0.00 0.00 0.00; Ga 1.81 0.04 -0.19; Ga -0.92 -1.21 -1.04; Ga -1.53 0.89 0.80; O -2.39 -0.74 0.40; O -0.55 1.34 2.33; O -1.87 1.86 -0.83; O 0.52 -1.23 -2.47; O 2.22 -1.76 -0.02; O 2.25 1.04 -1.65; O 2.71 0.99 1.15; O -0.68 -2.98 -0.57; O -0.09 -1.89 2.53; In 0.65 -3.08 1.06; O -2.23 -0.74 -2.35; In 0.69 -0.20 3.34"}, "cell's_gap_eV": {"r²SCAN": 1.77, "HSE06": 2.87, "DD-PBE0": 3.91, "HISS": 3.87, "HSE06, relaxed": 2.91}, "calculated_static_permittivity_in_the_correction": 12.8, "charges": [{"charge": "+1", "starting_structures": "28", "hydrogen_is": "H on metal", "hydrogen": [{"nearest_O_Å": 2.278, "its_metals": "Ga at 1.63 Å (4 O), Ga at 1.74 Å (4 O)", "Bader_charge_e": -0.48}], "from_the_chosen_site_Å": 0.39, "film's_change": {"furthest_move": "In by 1.11 Å", "move_over_0.5_Å": "6 In, 12 O and 2 Ga", "bonds_broken": "9 In–O and 4 Ga–O", "bonds_made": "5 In–O and 3 Ga–O"}, "atoms_within_3.5_Å_xyz": "H 0.00 0.00 0.00; Ga 1.48 0.20 -0.66; Ga -1.02 -1.03 -0.97; O -2.21 -0.30 0.45; Ga -1.78 1.46 0.86; O 2.00 0.93 1.12; O 0.41 -0.84 -2.32; O -0.63 1.67 2.22; O -0.72 -2.74 -0.38; O 1.67 1.63 -1.72; O -0.26 -1.58 2.44; O 2.47 -1.37 -0.91; O -1.91 2.33 -0.81; In 0.72 0.12 3.11; O -2.17 -0.34 -2.34", "H's_wavenumbers_cm⁻¹": [1786, 1289, 526], "formation_energy_eV": {"r²SCAN": 3.49, "HSE06": 3.48, "DD-PBE0": 3.95, "HISS": 4.06, "HSE06, relaxed": 3.5}, "of_which_the_images'_correction_in_r²SCAN_eV": 0.13, "a_lower_form_one_hop_away": {"hop": "from H on metal to a hydroxyl", "barrier_in_r²SCAN_eV": 0.93, "formation_energy_eV": {"r²SCAN": 3.25, "HSE06": 3.11, "DD-PBE0": 3.57, "HISS": 3.64, "HSE06, relaxed": 3.13}}, "to_add_for_a_free_energy_eV": {"note": "Those two gases can't be in equilibrium together. In H₂, water sets a far lower potential for O, which wasn't calculated."}}, {"charge": "0", "starting_structures": "11, of which 8 gave electrons to the conduction band", "hydrogen_is": "H on metal", "hydrogen": [{"nearest_O_Å": 2.628, "its_metals": "Ga at 1.63 Å (3 O), In at 2.27 Å (5 O)", "Bader_charge_e": -0.41}], "trapped_electrons": {"of_the_highest_filled_level": "Ga with 4 O has 23% (and gains 0.41 e), Ga with 3 O has 12% (and gains 0.46 e)", "closest_of_those_metals": "Ga–Ga at 2.63 Å, against 3.13 in the perfect film"}, "from_the_chosen_site_Å": 1.8, "film's_change": {"furthest_move": "O by 1.02 Å", "move_over_0.5_Å": "2 O and 2 Ga", "bonds_broken": "1 In–O and 2 Ga–O", "bonds_made": "1 In–O and 4 Ga–O"}, "trapped_electrons'_Kohn–Sham_level_eV": {"r²SCAN": -0.16, "HSE06": -0.68, "DD-PBE0": -1.6, "HISS": -1.26, "HSE06, relaxed": -0.78}, "formation_energy_eV": {"r²SCAN": 5.24, "HSE06": 5.22, "DD-PBE0": 5.3, "HISS": 5.68, "HSE06, relaxed": 5.22}}, {"charge": "−1", "starting_structures": "63, of which 29 gave electrons to the conduction band and 2 trapped their charge elsewhere in the film", "hydrogen_is": "H on metal", "hydrogen": [{"nearest_O_Å": 2.524, "its_metals": "Ga at 1.59 Å (3 O), Ga at 2.00 Å (4 O)", "Bader_charge_e": -0.46}], "trapped_electrons": {"of_the_highest_filled_level": "In with 3 O has 21% (and gains 0.66 e), Ga with 3 O has 18% (and gains 0.58 e)", "closest_of_those_metals": "In–Ga at 2.51 Å, against 3.48 in the perfect film"}, "from_the_chosen_site_Å": 0.18, "film's_change": {"furthest_move": "O by 1.38 Å", "move_over_0.5_Å": "11 O, 3 Ga and 1 In", "bonds_broken": "6 In–O and 1 Ga–O", "bonds_made": "1 In–O and 4 Ga–O"}, "atoms_within_3.5_Å_xyz": "H 0.00 0.00 0.00; Ga 1.59 0.04 -0.16; Ga -1.62 0.92 0.73; O -2.36 -0.78 0.42; O -0.49 1.30 2.14; O 2.05 -1.75 -0.08; O 1.93 1.23 -1.48; O -1.80 1.89 -0.87; O 2.57 0.77 1.26; O -0.16 -1.90 2.30; Ga -2.22 -1.63 -1.25; In 0.37 -3.00 0.66; O -1.73 -0.35 -2.56; In 0.80 -0.25 3.08; O -1.09 -3.07 -0.87; O 1.05 -1.11 -3.00", "H's_wavenumbers_cm⁻¹": [1815, 761, 676], "trapped_electrons'_Kohn–Sham_level_eV": {"r²SCAN": -1.05, "HSE06": -1.78, "DD-PBE0": -2.74, "HISS": -2.48, "HSE06, relaxed": -1.81}, "formation_energy_eV": {"r²SCAN": 4.37, "HSE06": 3.89, "DD-PBE0": 3.45, "HISS": 3.62, "HSE06, relaxed": 3.85}, "of_which_the_images'_correction_in_r²SCAN_eV": 0.1, "to_add_for_a_free_energy_eV": {"note": "Those two gases can't be in equilibrium together. In H₂, water sets a far lower potential for O, which wasn't calculated."}}], "level_(+1/−1)_from_the_conduction_edge_eV": {"r²SCAN": 0.44, "HSE06": 0.2, "DD-PBE0": -0.25, "HISS": -0.22, "HSE06, relaxed": 0.17}, "that_level_with_the_lower_forms_one_hop_away_eV": {"r²SCAN": 0.56, "HSE06": 0.39, "DD-PBE0": -0.06, "HISS": -0.01, "HSE06, relaxed": 0.36}, "stable_charge_at_the_conduction_edge,_before_any_hop": {"r²SCAN": "+1", "HSE06": "+1", "DD-PBE0": "−1", "HISS": "−1", "HSE06, relaxed": "+1"}, "those_methods_agree_on_it": false, "formation_energy_of_this_site's_vacancy_with_no_H,_before_any_settling_elsewhere,_by_charge_eV": {"+2": {"r²SCAN": 4.13, "HSE06": 4.3, "DD-PBE0": 5.24, "HISS": 5.36, "HSE06, relaxed": 4.37}, "0": {"r²SCAN": 3.79, "HSE06": 3.6, "DD-PBE0": 3.69, "HISS": 4.06, "HSE06, relaxed": 3.59}}, "energy_of_filling_it_from_H₂,_for_each_H,_with_electrons_at_the_conduction_edge_eV": {"from charge 0 to +1": {"r²SCAN": -0.3, "HSE06": -0.12, "DD-PBE0": 0.25, "HISS": 0.0, "HSE06, relaxed": -0.08}, "from charge +2 to +1": {"r²SCAN": -0.64, "HSE06": -0.83, "DD-PBE0": -1.29, "HISS": -1.3, "HSE06, relaxed": -0.86}}, "notes": ["At charge +1, the film doesn't go back once the defect is undone, but in r²SCAN stays 0.22 eV over where it began.", "At charge 0, in r²SCAN, the highest filled level lies over the conduction edge or within 0.6 eV of it, so in a larger cell the band may take its electrons.", "At charge −1, the film doesn't go back once the defect is undone, but in r²SCAN stays 0.07 eV over where it began."], "note_on_the_runs": "A run of rough relaxations has up to four, with the time of all and the steps of the longest.", "run_times": ["rough r²SCAN relaxations of a search, in our DFT code, 57 runs (180 atoms): 105 to 2,604 s each on 4 vCPUs (AMD EPYC, AMD EPYC 9755, Intel Xeon).", "relaxations with a learned potential, and not DFT, 2 runs (180 atoms): 5 to 7 s each on one shared H100.", "r²SCAN relaxation and single point, in our DFT code, 5 runs (180 atoms): 192 to 708 s each on 8 vCPUs (AMD EPYC, AMD EPYC 9755).", "single points in HSE06, DD-PBE0, HISS, with the search for lower states, in our DFT code (180 atoms): 1,998 s on 16 vCPUs (Intel Xeon Platinum 8488C).", "HSE06 relaxation and single point, in our DFT code (180 atoms): 680 s on 16 vCPUs (Intel Xeon 6975P-C).", "r²SCAN force constants by finite differences, in our DFT code, 3 runs (180 atoms): 222 to 420 s each on 8 vCPUs (AMD EPYC, AMD EPYC 9755).", "single points in HSE06, DD-PBE0, HISS, with the search for lower states, in our DFT code, 2 runs (180 atoms): 46 to 164 s each on one H100.", "HSE06 relaxation and single point, in our DFT code, 2 runs (180 atoms): 23 to 75 s each on one H100.", "the molecule O₂ in each method, in our DFT code (2 atoms): 44 s on one H200.", "the molecule H₂ in each method, in our DFT code (2 atoms): 43 s on one H200.", "rough r²SCAN relaxations of a search, in our DFT code (180 atoms): 8 s on one H200.", "r²SCAN relaxation and single point, in our DFT code (180 atoms): 14 s on one H200.", "single points in HSE06, DD-PBE0, HISS, with the search for lower states, in our DFT code (180 atoms): 48 s on one H200.", "HSE06 relaxation and single point, in our DFT code (180 atoms): 20 s on one H200.", "single points in r²SCAN, HSE06, DD-PBE0, HISS, with the search for lower states, in our DFT code (180 atoms): 136 s on one H200.", "single points in HSE06, with the search for lower states, in our DFT code (180 atoms): 41 s on one H200."]}